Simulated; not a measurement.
{"formula": "Na3PTe4", "space_group": "I-43m", "property": "optical response and colour of a metal", "method": {"name": "r²SCAN+rVV10", "program": "dft", "known_error": "In our tests on 21 metals, its reflectance near 633 nm missed the measured one by 4 percentage points in the median, but by 19 to 28 in copper, TiN and AuAl₂, and in an earlier test by 38 in VN."}, "notes": ["The spectrum is that of independent particles, without local fields or spin–orbit coupling. The free electrons' damping isn't calculated, but taken as 0.1 eV. The transitions between bands are smeared by 0.1 eV, and their lifetimes, which would smooth peaks and dips, are left out.", "A reflectance is a flat surface's at normal incidence, and the colour is that of its mirror reflection in daylight. They and ε are means over polarisations. The film is free-standing and has that mean ε, and the sunlight is AM1.5G. The sphere is far smaller than the wavelength, and a value for a range is a mean over photon energy."], "caution": "Some of these results are doubtful; see the notes after them.", "values": {"unscreened_plasma_energy_of_free_electrons_eV": null, "lowest_plasmon_eV": null, "interband_onset_eV": 1.77, "reflectance_percent": {"450 nm": 32, "550 nm": 30, "633 nm": 29, "650 nm": 29}, "permittivity_at_633_nm": {"ε1": 11, "ε2": 2.0}, "interband_ε2": {"0.5 eV": 0.12, "0.75 eV": 0.16, "1 eV": 0.23, "1.25 eV": 0.33, "1.5 eV": 0.51, "2 eV": 2.4, "3 eV": 8.6, "5 eV": 6.4}, "colour_CIELAB": {"L*": 62, "a*": -1, "b*": -4, "C*": 4}, "sunlight_absorbed_by_an_opaque_piece_percent": 73, "daylight_through_a_10_nm_film_percent": 57, "absorption_of_a_small_sphere_in_water_um2_per_um3": {"400 to 700 nm": 7.5, "700 to 1350 nm": 0.43}, "mean_interband_ε2_from_800_to_2500_nm": 0.27}, "structure": {"cell": {"a": 7.811}, "sites": [["Na", "6b", 0, 0.5, 0.5], ["P", "2a", 0, 0, 0], ["Te", "8c", 0.1831, 0.1831, 0.1831]], "relaxed_in": "r²SCAN+rVV10", "starting_structure": "a guess, made by putting other elements into another crystal's structure, and relaxing or resizing it with learned potentials"}, "ground_state": {"method": "r²SCAN+rVV10", "program": "dft", "energy_above_hull_meV_per_atom": 42, "magnetic_order": "none"}, "notes_on_the_results": {"notes": ["In this method it is a semimetal, whose few free carriers depend on how the Fermi level is smeared. Their plasma energy comes out about 0.4 eV, which is too rough to count as a value, and the plasmon gets none either.", "Up to 8 eV, the mean ε₂ of the transitions between bands has 6 peaks, of which the lowest in energy and the most prominent are 9.6 at 2.9 eV, 8.5 at 3.6 eV, 7.7 at 4.3 eV and 9.8 at 5.3 eV. It first reaches 1 at 1.77 eV.", "Between 0.5 and 5 eV, a small sphere of it in water absorbs with its most prominent peak at 4.52 eV, where its cross-section for each volume is 40 μm² per μm³ and ε is 2.6 + 6.5i. The sphere's plasmon needs ε₁ near −3.5 and a small ε₂.", "The remaining notes are on the crystal's structure and ground state.", "The ground state's bands, in r²SCAN+rVV10, touch or overlap only slightly, and that functional can close a real gap."]}, "run_times": {"this_property": ["r²SCAN+rVV10 single point with independent-particle optics (8 atoms, 7×7×7 k-mesh, 113 bands, k·p interpolation between the k-points): 54 s on 4 vCPUs (Intel Xeon)."]}}